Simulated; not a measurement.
{"formula": "Au5Zn3", "space_group": "P4/mmm", "property": "Mössbauer parameters", "of": {"nucleus": "197Au"}, "method": {"name": "r²SCAN", "program": "dft", "known_error": "Those of linear gold(I) were 11 to 38% too small, and those of square-planar gold(III) up to 1.9 mm/s off, most of all where the measured one is near zero."}, "notes": ["Spin–orbit coupling is left out, which can move the gradients at and beside Au. In our tests it moved some heavy elements' by next to nothing, and Bi's in Bi₂Se₃ by over half."], "structure": {"cell": {"a": 3.234, "c": 12.318}, "sites": [["Au", "1a", 0, 0, 0], ["Au", "2g", 0, 0, 0.2363], ["Au", "2h", 0.5, 0.5, 0.383], ["Zn", "1b", 0, 0, 0.5], ["Zn", "2h", 0.5, 0.5, 0.1241]], "relaxed_in": "r²SCAN", "starting_structure": "a calculated one from the Open Quantum Materials Database"}, "values": {"sites": {"Au1": {"isomer_shift_mm_per_s": null, "quadrupole_splitting_mm_per_s": -1.26, "Vzz_1e21_V_per_m2": -11.9, "asymmetry": 0, "Vzz_axis": "along c (towards a neighbouring Au)"}, "Au2": {"isomer_shift_mm_per_s": null, "quadrupole_splitting_mm_per_s": -0.67, "Vzz_1e21_V_per_m2": -6.34, "asymmetry": 0, "Vzz_axis": "along c (towards a neighbouring Au)"}, "Au3": {"isomer_shift_mm_per_s": null, "quadrupole_splitting_mm_per_s": -0.93, "Vzz_1e21_V_per_m2": -8.76, "asymmetry": 0, "Vzz_axis": "along c (towards a neighbouring Au)"}}}, "ground_state": {"method": "r²SCAN", "program": "dft", "energy_above_hull_meV_per_atom": 8, "magnetic_order": "none"}, "notes_on_the_results": {"notes": ["The parameters are for atoms at rest. Velocities are for the γ ray of 77.3 keV. The splitting has the sign of eQVzz, for the ground level's tabulated quadrupole moment Q of +547 mb (Stone, IAEA, INDC(NDS)-0833, 2021). A site's number counts its element's sites in the structure's order.", "At Au1 the isomer shift comes out as +1.75 mm/s.", "At Au2 the isomer shift comes out as +0.94 mm/s.", "At Au3 the isomer shift comes out as +0.71 mm/s.", "By Löwdin's projections in the DFT code, Au1's d orbitals hold 9.78 electrons, and dxy + dx²−y² − (dxz + dyz)/2 − dz² is +0.01, with z along the axis of Vzz; Au2's d orbitals hold 9.79 electrons, and dxy + dx²−y² − (dxz + dyz)/2 − dz² is +0.01, with z along the axis of Vzz; Au3's d orbitals hold 9.79 electrons, and dxy + dx²−y² − (dxz + dyz)/2 − dz² is +0.01, with z along the axis of Vzz. These counts move charge from anions to cations, so they compare only between sites with like neighbours, and to about 0.03 electron. A positive imbalance makes Vzz more positive, but uneven p orbitals, which aren't counted, often outweigh it.", "The isomer shift is against a source in Pt, from the density at the nucleus by a straight line that is fitted to the measured shifts of 12 sites. It misses those by nearly a fifth of their range, so the shift isn't given as a value.", "The remaining notes are on the crystal's structure and ground state.", "The crystal lies 8 meV per atom above another structure of this formula, one from the Materials Project in space group Ibam."]}, "run_times": {"this_property": ["r²SCAN single point with electric field gradients (8 atoms, 3,240 k-points): 69 s on 4 vCPUs (Intel Xeon).", "r²SCAN single point with electric field gradients on a coarser k-mesh as a check (8 atoms, 1,452 k-points): 30 s on 4 vCPUs (Intel Xeon).", "r²SCAN single point (8 atoms, 676 k-points): 20 s on 4 vCPUs (AMD EPYC).", "Together these used 7.9 vCPU-minutes."]}}